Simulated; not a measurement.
{"formula": "ZrVIr", "space_group": "Imma", "property": "electric field gradients and quadrupole couplings", "method": {"name": "r²SCAN", "program": "dft", "known_error": "These runs use's own PAW data, which differ from the ground state's."}, "notes": ["The gradients are for atoms at rest. Vzz is the tensor's principal value of largest size. A coupling is the size of eQVzz/h, for the isotope's tabulated quadrupole moment Q (Stone, IAEA, INDC(NDS)-0833, 2021).", "Spin–orbit coupling is left out, which can move the gradients at and beside Ir. In our tests it moved some heavy elements' by next to nothing, and Bi's in Bi₂Se₃ by over half."], "caution": "Some of these results are doubtful; see the notes after them.", "values": {"sites": {"Zr": {"Vzz_1e21_V_per_m2": -2.05, "asymmetry": 0.71, "isotope": "91Zr", "quadrupole_coupling_size_MHz": 8.71, "highest_NQR_line_MHz": 2.42}, "V": {"Vzz_1e21_V_per_m2": -2.9, "asymmetry": 0.16, "isotope": "51V", "quadrupole_coupling_size_MHz": 3.65, "highest_NQR_line_MHz": 0.779}, "Ir": {"Vzz_1e21_V_per_m2": -10.6, "asymmetry": 0.66, "Vzz_axis": "towards a neighbouring Ir", "isotope": "191Ir", "quadrupole_coupling_size_MHz": 209, "highest_NQR_line_MHz": 112}}}, "structure": {"cell": {"a": 4.991, "b": 5.457, "c": 7.23}, "sites": [["Zr", "4e", 0, 0.25, 0.6231], ["V", "4c", 0.25, 0.25, 0.25], ["Ir", "4a", 0, 0, 0]], "relaxed_in": "r²SCAN", "starting_structure": "a calculated one from the Alexandria database"}, "ground_state": {"method": "r²SCAN", "program": "dft", "energy_above_hull_meV_per_atom": 0, "magnetic_order": "none"}, "notes_on_the_results": {"notes": ["By Löwdin's projections in the DFT code, Ir's d orbitals hold 7.92 electrons, and dxy + dx²−y² − (dxz + dyz)/2 − dz² is +0.08, with z along the axis of Vzz. These counts move charge from anions to cations, so they compare only between sites with like neighbours, and to about 0.03 electron. A positive imbalance makes Vzz more positive, but uneven p orbitals, which aren't counted, often outweigh it.", "The gradient at Ir is less sure than the known error says.", "At Zr and V, a coarser mesh of k-points may change the gradient by up to a quarter, or by 0.04 × 10²¹ V/m² where it is small."]}, "run_times": {"this_property": ["r²SCAN single point with electric field gradients (6 atoms, 4,320 k-points): 74 s on 4 vCPUs (Intel Xeon).", "r²SCAN single point with electric field gradients on a coarser k-mesh as a check (6 atoms, 1,944 k-points): 62 s on 4 vCPUs (Intel Xeon).", "r²SCAN single point (6 atoms, 10×10×10 k-mesh): 25 s on 4 vCPUs (AMD EPYC).", "Together these used 11 vCPU-minutes."]}}